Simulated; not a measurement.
{"series": "A molecule breaks one of a surface atom's bonds (the etchant: HCl; the proton's relay: none; the surface: amorphous Si₂N₂O with 1.7 NH₂, 3.4 OH and 3.4 NH per nm²; the site: 1; the atom's end groups: F; the atom's bonds to the solid: 3; the kind of bond: one to the solid)", "what_changes": "the bond", "about": "These values are gathered from the members' own records, and the series may have further members that aren't given here. A pair of members is compared in the methods that have both. The methods disagree on it if two put it in opposite orders, each by more than any stated margin, and it's otherwise too close to tell if one is within that margin. Signs are counted likewise. A percentage is null where the mean size is within the margin. Agreement between methods doesn't show that they're right.", "quantities": [{"quantity": "the barrier from the lowest earlier minimum on the surface to the saddle, in eV", "methods_and_checks": ["Plane-wave PAW DFT on slabs in VASP 6.6.1, with no zero-point terms. A learned potential proposed the structures, r²SCAN+rVV10 converged them, and any other method is a single point on those. Where 17 saddles from the same search were set against experiments, mostly for small molecules on silicon and metals, r²SCAN+rVV10's energy from the gas was off by 0.38 eV on average (70% of their mean size), and too low in 16. Against seven measured activation energies of eliminations from silanes, halodisilanes and germanes in the gas, r²SCAN+rVV10 with zero-point terms was off by 0.18 eV on average (8%), and missed our mark on the changes between like reactions (0.28 eV off, or about 100% of their mean size). On those molecules ωB97M-V (7%) and CCSD(T) (5%) met our marks. The highest step of one atom's removal didn't predict the measured activation energies of eight whole etches of Si and SiO₂, and missed our mark. Three of those, all by halogens or their atoms, had a stage for which no path to a stable product was found, and the other five were off by 0.8 eV on average (about 80%). These checks, and any counts of repeated searches, are from calculations in our DFT code, another code. The quickest 26 of 28 steps that were searched afresh in both codes had the same sort of outcome, though in one a search found only a part of the path. Their r²SCAN+rVV10 barriers and other energies differed by a mean 0.018 eV (under 2%), and by at most 0.05 eV but for two reaction energies (0.13 and 0.28 eV), whose searches probably found different products. The other 2 weren't compared. RPBE has no dispersion term, so can put a state that dispersion binds, as it does a large adsorbed molecule, far too high. The methods' agreement is therefore also counted without it."], "members": [{"member": "to *NH (a back bond)", "note": "Its own record lists a doubt. Its path starts with one bond already parted, for which no saddle was located. In its adsorbed complex a proton is shared or has passed to a base.", "r²SCAN+rVV10": 1.05, "HSE06-D3(BJ)": 1.04, "rev-vdW-DF2": 0.97, "RPBE": 1.03}, {"member": "to *O (a back bond)", "note": "Its own record lists a doubt. In its adsorbed complex a proton is shared or has passed to a base.", "r²SCAN+rVV10": 1.89, "HSE06-D3(BJ)": 1.94, "rev-vdW-DF2": 1.79, "RPBE": 2.08}], "agreement": {"margin": 0.03, "all methods but RPBE": {"on_each_member's_sign": {"agree": 2, "disagree": 0}, "on_each_pair's_order": {"agree": 1, "disagree": 0}}, "all methods": {"on_each_member's_sign": {"agree": 2, "disagree": 0}, "on_each_pair's_order": {"agree": 1, "disagree": 0}}, "HSE06-D3(BJ) against r²SCAN+rVV10": {"on_each_member's_sign": {"agree": 2, "disagree": 0}, "on_each_pair's_order": {"agree": 1, "disagree": 0}, "mean_difference": 0.02, "mean_absolute_difference_as_percent_of_the_mean_size": 2.0, "mean_absolute_difference_in_changes_between_members_as_percent_of_their_mean_size": 7.1}, "rev-vdW-DF2 against r²SCAN+rVV10": {"on_each_member's_sign": {"agree": 2, "disagree": 0}, "on_each_pair's_order": {"agree": 1, "disagree": 0}, "mean_difference": -0.09, "mean_absolute_difference_as_percent_of_the_mean_size": 6.1, "mean_absolute_difference_in_changes_between_members_as_percent_of_their_mean_size": 2.4}, "RPBE against r²SCAN+rVV10": {"on_each_member's_sign": {"agree": 2, "disagree": 0}, "on_each_pair's_order": {"agree": 1, "disagree": 0}, "mean_difference": 0.085, "mean_absolute_difference_as_percent_of_the_mean_size": 7.1, "mean_absolute_difference_in_changes_between_members_as_percent_of_their_mean_size": 25.0}}}, {"quantity": "the largest rise on the whole way from the reactants to the products, any desorption included, in eV", "methods_and_checks": ["Plane-wave PAW DFT on slabs in VASP 6.6.1, with no zero-point terms. A learned potential proposed the structures, r²SCAN+rVV10 converged them, and any other method is a single point on those. Where 17 saddles from the same search were set against experiments, mostly for small molecules on silicon and metals, r²SCAN+rVV10's energy from the gas was off by 0.38 eV on average (70% of their mean size), and too low in 16. Against seven measured activation energies of eliminations from silanes, halodisilanes and germanes in the gas, r²SCAN+rVV10 with zero-point terms was off by 0.18 eV on average (8%), and missed our mark on the changes between like reactions (0.28 eV off, or about 100% of their mean size). On those molecules ωB97M-V (7%) and CCSD(T) (5%) met our marks. The highest step of one atom's removal didn't predict the measured activation energies of eight whole etches of Si and SiO₂, and missed our mark. Three of those, all by halogens or their atoms, had a stage for which no path to a stable product was found, and the other five were off by 0.8 eV on average (about 80%). These checks, and any counts of repeated searches, are from calculations in our DFT code, another code. The quickest 26 of 28 steps that were searched afresh in both codes had the same sort of outcome, though in one a search found only a part of the path. Their r²SCAN+rVV10 barriers and other energies differed by a mean 0.018 eV (under 2%), and by at most 0.05 eV but for two reaction energies (0.13 and 0.28 eV), whose searches probably found different products. The other 2 weren't compared. RPBE has no dispersion term, so can put a state that dispersion binds, as it does a large adsorbed molecule, far too high. The methods' agreement is therefore also counted without it."], "members": [{"member": "to *NH (a back bond)", "note": "Its own record lists a doubt. Its path starts with one bond already parted, for which no saddle was located. In its adsorbed complex a proton is shared or has passed to a base.", "r²SCAN+rVV10": 1.05, "HSE06-D3(BJ)": 1.04, "rev-vdW-DF2": 0.97, "RPBE": 1.03}, {"member": "to *O (a back bond)", "note": "Its own record lists a doubt. In its adsorbed complex a proton is shared or has passed to a base.", "r²SCAN+rVV10": 1.89, "HSE06-D3(BJ)": 1.94, "rev-vdW-DF2": 1.79, "RPBE": 2.08}], "agreement": {"margin": 0.03, "all methods but RPBE": {"on_each_member's_sign": {"agree": 2, "disagree": 0}, "on_each_pair's_order": {"agree": 1, "disagree": 0}}, "all methods": {"on_each_member's_sign": {"agree": 2, "disagree": 0}, "on_each_pair's_order": {"agree": 1, "disagree": 0}}, "HSE06-D3(BJ) against r²SCAN+rVV10": {"on_each_member's_sign": {"agree": 2, "disagree": 0}, "on_each_pair's_order": {"agree": 1, "disagree": 0}, "mean_difference": 0.02, "mean_absolute_difference_as_percent_of_the_mean_size": 2.0, "mean_absolute_difference_in_changes_between_members_as_percent_of_their_mean_size": 7.1}, "rev-vdW-DF2 against r²SCAN+rVV10": {"on_each_member's_sign": {"agree": 2, "disagree": 0}, "on_each_pair's_order": {"agree": 1, "disagree": 0}, "mean_difference": -0.09, "mean_absolute_difference_as_percent_of_the_mean_size": 6.1, "mean_absolute_difference_in_changes_between_members_as_percent_of_their_mean_size": 2.4}, "RPBE against r²SCAN+rVV10": {"on_each_member's_sign": {"agree": 2, "disagree": 0}, "on_each_pair's_order": {"agree": 1, "disagree": 0}, "mean_difference": 0.085, "mean_absolute_difference_as_percent_of_the_mean_size": 7.1, "mean_absolute_difference_in_changes_between_members_as_percent_of_their_mean_size": 25.0}}}, {"quantity": "the saddle's energy from the gas, in eV", "methods_and_checks": ["Plane-wave PAW DFT on slabs in VASP 6.6.1, with no zero-point terms. A learned potential proposed the structures, r²SCAN+rVV10 converged them, and any other method is a single point on those. Where 17 saddles from the same search were set against experiments, mostly for small molecules on silicon and metals, r²SCAN+rVV10's energy from the gas was off by 0.38 eV on average (70% of their mean size), and too low in 16. Against seven measured activation energies of eliminations from silanes, halodisilanes and germanes in the gas, r²SCAN+rVV10 with zero-point terms was off by 0.18 eV on average (8%), and missed our mark on the changes between like reactions (0.28 eV off, or about 100% of their mean size). On those molecules ωB97M-V (7%) and CCSD(T) (5%) met our marks. The highest step of one atom's removal didn't predict the measured activation energies of eight whole etches of Si and SiO₂, and missed our mark. Three of those, all by halogens or their atoms, had a stage for which no path to a stable product was found, and the other five were off by 0.8 eV on average (about 80%). These checks, and any counts of repeated searches, are from calculations in our DFT code, another code. The quickest 26 of 28 steps that were searched afresh in both codes had the same sort of outcome, though in one a search found only a part of the path. Their r²SCAN+rVV10 barriers and other energies differed by a mean 0.018 eV (under 2%), and by at most 0.05 eV but for two reaction energies (0.13 and 0.28 eV), whose searches probably found different products. The other 2 weren't compared. RPBE has no dispersion term, so can put a state that dispersion binds, as it does a large adsorbed molecule, far too high. The methods' agreement is therefore also counted without it."], "members": [{"member": "to *NH (a back bond)", "note": "Its own record lists a doubt. Its path starts with one bond already parted, for which no saddle was located. In its adsorbed complex a proton is shared or has passed to a base.", "r²SCAN+rVV10": 0.13, "HSE06-D3(BJ)": 0.13, "rev-vdW-DF2": 0.12, "RPBE": 0.61}, {"member": "to *O (a back bond)", "note": "Its own record lists a doubt. In its adsorbed complex a proton is shared or has passed to a base.", "r²SCAN+rVV10": 0.97, "HSE06-D3(BJ)": 1.04, "rev-vdW-DF2": 0.94, "RPBE": 1.65}], "agreement": {"margin": 0.03, "all methods but RPBE": {"on_each_member's_sign": {"agree": 2, "disagree": 0}, "on_each_pair's_order": {"agree": 1, "disagree": 0}}, "all methods": {"on_each_member's_sign": {"agree": 2, "disagree": 0}, "on_each_pair's_order": {"agree": 1, "disagree": 0}}, "HSE06-D3(BJ) against r²SCAN+rVV10": {"on_each_member's_sign": {"agree": 2, "disagree": 0}, "on_each_pair's_order": {"agree": 1, "disagree": 0}, "mean_difference": 0.035, "mean_absolute_difference_as_percent_of_the_mean_size": 6.4, "mean_absolute_difference_in_changes_between_members_as_percent_of_their_mean_size": 8.3}, "rev-vdW-DF2 against r²SCAN+rVV10": {"on_each_member's_sign": {"agree": 2, "disagree": 0}, "on_each_pair's_order": {"agree": 1, "disagree": 0}, "mean_difference": -0.02, "mean_absolute_difference_as_percent_of_the_mean_size": 3.6, "mean_absolute_difference_in_changes_between_members_as_percent_of_their_mean_size": 2.4}, "RPBE against r²SCAN+rVV10": {"on_each_member's_sign": {"agree": 2, "disagree": 0}, "on_each_pair's_order": {"agree": 1, "disagree": 0}, "mean_difference": 0.58, "mean_absolute_difference_as_percent_of_the_mean_size": 105.5, "mean_absolute_difference_in_changes_between_members_as_percent_of_their_mean_size": 23.8}}}, {"quantity": "the adsorption energy, in eV", "methods_and_checks": ["Plane-wave PAW DFT on slabs in VASP 6.6.1, with no zero-point terms. A learned potential proposed the structures, r²SCAN+rVV10 converged them, and any other method is a single point on those. Where 17 saddles from the same search were set against experiments, mostly for small molecules on silicon and metals, r²SCAN+rVV10's energy from the gas was off by 0.38 eV on average (70% of their mean size), and too low in 16. Against seven measured activation energies of eliminations from silanes, halodisilanes and germanes in the gas, r²SCAN+rVV10 with zero-point terms was off by 0.18 eV on average (8%), and missed our mark on the changes between like reactions (0.28 eV off, or about 100% of their mean size). On those molecules ωB97M-V (7%) and CCSD(T) (5%) met our marks. The highest step of one atom's removal didn't predict the measured activation energies of eight whole etches of Si and SiO₂, and missed our mark. Three of those, all by halogens or their atoms, had a stage for which no path to a stable product was found, and the other five were off by 0.8 eV on average (about 80%). These checks, and any counts of repeated searches, are from calculations in our DFT code, another code. The quickest 26 of 28 steps that were searched afresh in both codes had the same sort of outcome, though in one a search found only a part of the path. Their r²SCAN+rVV10 barriers and other energies differed by a mean 0.018 eV (under 2%), and by at most 0.05 eV but for two reaction energies (0.13 and 0.28 eV), whose searches probably found different products. The other 2 weren't compared. RPBE has no dispersion term, so can put a state that dispersion binds, as it does a large adsorbed molecule, far too high. The methods' agreement is therefore also counted without it."], "members": [{"member": "to *NH (a back bond)", "note": "Its own record lists a doubt. Its path starts with one bond already parted, for which no saddle was located. In its adsorbed complex a proton is shared or has passed to a base.", "r²SCAN+rVV10": -0.92, "HSE06-D3(BJ)": -0.91, "rev-vdW-DF2": -0.85, "RPBE": -0.43}, {"member": "to *O (a back bond)", "note": "Its own record lists a doubt. In its adsorbed complex a proton is shared or has passed to a base.", "r²SCAN+rVV10": -0.92, "HSE06-D3(BJ)": -0.91, "rev-vdW-DF2": -0.85, "RPBE": -0.43}], "agreement": {"margin": 0.03, "all methods but RPBE": {"on_each_member's_sign": {"agree": 2, "disagree": 0}, "on_each_pair's_order": {"agree": 0, "disagree": 0, "too_close_to_tell": 1}}, "all methods": {"on_each_member's_sign": {"agree": 2, "disagree": 0}, "on_each_pair's_order": {"agree": 0, "disagree": 0, "too_close_to_tell": 1}}, "HSE06-D3(BJ) against r²SCAN+rVV10": {"on_each_member's_sign": {"agree": 2, "disagree": 0}, "on_each_pair's_order": {"agree": 0, "disagree": 0, "too_close_to_tell": 1}, "mean_difference": 0.01, "mean_absolute_difference_as_percent_of_the_mean_size": 1.1, "mean_absolute_difference_in_changes_between_members_as_percent_of_their_mean_size": null}, "rev-vdW-DF2 against r²SCAN+rVV10": {"on_each_member's_sign": {"agree": 2, "disagree": 0}, "on_each_pair's_order": {"agree": 0, "disagree": 0, "too_close_to_tell": 1}, "mean_difference": 0.07, "mean_absolute_difference_as_percent_of_the_mean_size": 7.6, "mean_absolute_difference_in_changes_between_members_as_percent_of_their_mean_size": null}, "RPBE against r²SCAN+rVV10": {"on_each_member's_sign": {"agree": 2, "disagree": 0}, "on_each_pair's_order": {"agree": 0, "disagree": 0, "too_close_to_tell": 1}, "mean_difference": 0.49, "mean_absolute_difference_as_percent_of_the_mean_size": 53.3, "mean_absolute_difference_in_changes_between_members_as_percent_of_their_mean_size": null}}}, {"quantity": "the reaction energy, in eV", "methods_and_checks": ["Plane-wave PAW DFT on slabs in VASP 6.6.1, with no zero-point terms. A learned potential proposed the structures, r²SCAN+rVV10 converged them, and any other method is a single point on those. Where 17 saddles from the same search were set against experiments, mostly for small molecules on silicon and metals, r²SCAN+rVV10's energy from the gas was off by 0.38 eV on average (70% of their mean size), and too low in 16. Against seven measured activation energies of eliminations from silanes, halodisilanes and germanes in the gas, r²SCAN+rVV10 with zero-point terms was off by 0.18 eV on average (8%), and missed our mark on the changes between like reactions (0.28 eV off, or about 100% of their mean size). On those molecules ωB97M-V (7%) and CCSD(T) (5%) met our marks. The highest step of one atom's removal didn't predict the measured activation energies of eight whole etches of Si and SiO₂, and missed our mark. Three of those, all by halogens or their atoms, had a stage for which no path to a stable product was found, and the other five were off by 0.8 eV on average (about 80%). These checks, and any counts of repeated searches, are from calculations in our DFT code, another code. The quickest 26 of 28 steps that were searched afresh in both codes had the same sort of outcome, though in one a search found only a part of the path. Their r²SCAN+rVV10 barriers and other energies differed by a mean 0.018 eV (under 2%), and by at most 0.05 eV but for two reaction energies (0.13 and 0.28 eV), whose searches probably found different products. The other 2 weren't compared. RPBE has no dispersion term, so can put a state that dispersion binds, as it does a large adsorbed molecule, far too high. The methods' agreement is therefore also counted without it."], "members": [{"member": "to *NH (a back bond)", "note": "Its own record lists a doubt. In its adsorbed complex a proton is shared or has passed to a base.", "r²SCAN+rVV10": -0.73, "HSE06-D3(BJ)": -0.66, "rev-vdW-DF2": -0.61, "RPBE": -0.03}, {"member": "to *O (a back bond)", "note": "Its own record lists a doubt. In its adsorbed complex a proton is shared or has passed to a base. It's to the lowest product found. The path's own is -0.19 eV in r²SCAN+rVV10.", "r²SCAN+rVV10": -0.35, "HSE06-D3(BJ)": -0.33, "rev-vdW-DF2": -0.31, "RPBE": 0.03}], "agreement": {"margin": 0.03, "all methods but RPBE": {"on_each_member's_sign": {"agree": 2, "disagree": 0}, "on_each_pair's_order": {"agree": 1, "disagree": 0}}, "all methods": {"on_each_member's_sign": {"agree": 0, "disagree": 0, "too_close_to_tell": 2}, "on_each_pair's_order": {"agree": 1, "disagree": 0}}, "HSE06-D3(BJ) against r²SCAN+rVV10": {"on_each_member's_sign": {"agree": 2, "disagree": 0}, "on_each_pair's_order": {"agree": 1, "disagree": 0}, "mean_difference": 0.045, "mean_absolute_difference_as_percent_of_the_mean_size": 8.3, "mean_absolute_difference_in_changes_between_members_as_percent_of_their_mean_size": 13.2}, "rev-vdW-DF2 against r²SCAN+rVV10": {"on_each_member's_sign": {"agree": 2, "disagree": 0}, "on_each_pair's_order": {"agree": 1, "disagree": 0}, "mean_difference": 0.08, "mean_absolute_difference_as_percent_of_the_mean_size": 14.8, "mean_absolute_difference_in_changes_between_members_as_percent_of_their_mean_size": 21.1}, "RPBE against r²SCAN+rVV10": {"on_each_member's_sign": {"agree": 0, "disagree": 0, "too_close_to_tell": 2}, "on_each_pair's_order": {"agree": 1, "disagree": 0}, "mean_difference": 0.54, "mean_absolute_difference_as_percent_of_the_mean_size": 100.0, "mean_absolute_difference_in_changes_between_members_as_percent_of_their_mean_size": 84.2}}}]}